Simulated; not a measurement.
{"formula": "Mg2SnSiP4", "space_group": "I-4", "property": "pair of antisites", "of": {"defect": "Si and Sn on each other's sites", "charge": 0}, "method": {"name": "r²SCAN supercell, relaxed in a fixed cell", "program": "dft", "known_error": "It wasn't checked against measurement; in our tests larger cells changed it by up to 0.52 eV, and may change it by more where the two atoms aren't neighbours or leave their sites."}, "notes": ["Two nearby atoms of unlike elements, from among Mg, Si and Sn, were exchanged in a supercell of 64 atoms that repeats every 11.6 Å, and all atoms were relaxed in the fixed cell.", "Only the neutral defect was calculated, though in a crystal with a gap a charged one may cost less.", "An element's sites are numbered in the order in which the structure lists them.", "The values leave out spin–orbit coupling.", "The remaining notes are on the crystal's structure and ground state.", "The gap in r²SCAN is typically 20 to 30% too narrow, by our tests."], "structure": {"cell": {"a": 5.8, "c": 10.888}, "sites": [["Mg", "2a", 0, 0, 0], ["Mg", "2c", 0, 0.5, 0.25], ["Sn", "2b", 0, 0, 0.5], ["Si", "2d", 0, 0.5, 0.75], ["P", "8g", 0.2287, 0.273, 0.8661]], "relaxed_in": "r²SCAN", "starting_structure": "a calculated one from the Open Quantum Materials Database"}, "values": {"energy_to_exchange_two_nearby_atoms_eV": 0.21}, "ground_state": {"method": "r²SCAN", "program": "dft", "energy_above_hull_meV_per_atom": 4, "magnetic_order": "none"}, "notes_on_the_results": {"notes": ["The cheapest pair is Si–Sn (3.98 Å), whose exchange takes 0.21 eV.", "The mean distance to the atoms that were nearest to each site goes from 2.26 to 2.50 Å with Sn on Si's site (4 P) and from 2.52 to 2.28 Å with Si on Sn's site (4 P).", "The crystal's gap in r²SCAN is 1.97 eV, and the swap leaves no level deep in it, and no free electrons or holes.", "A learned potential (PET-OMat) gave DFT its first guesses, and found no other low minimum by pushing the atoms around this pair, leaving aside any in which it goes back. Also relaxed: Mg1–Sn (4.10 Å), 0.77 eV higher; Mg2–Sn (3.98 Å), 0.98 eV higher. Further pairs were relaxed only with that potential, which puts Mg1–Si (3.98 Å) and Mg2–Si (4.10 Å) higher, though it can misrank them."]}, "run_times": {"this_property": ["The learned potential PET-OMat, relaxations of a supercell with an antisite pair (64 atoms, 5 defect positions): 25 s on 16 vCPUs (AMD EPYC).", "r²SCAN relaxation in a fixed cell, 4 runs (64 atoms, 9 k-points): from 30 s to 36 s (both of those: 4 steps) on 16 vCPUs (AMD EPYC), summing to 2.3 min.", "r²SCAN single point, 7 runs (64 atoms): from 37 s to 45 s (both of those: 9 k-points, spin-polarised) on 16 vCPUs (AMD EPYC), summing to 4.7 min.", "r²SCAN single point, 2 runs (8 atoms): 8 s (72 k-points) and 9 s (128 k-points) on 4 vCPUs (AMD EPYC).", "Together these used 2.0 vCPU-hours.", "Its runs, timed or not, include those on the perfect crystal."]}}